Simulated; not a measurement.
{"formula": "CuAgAu6", "space_group": "P4/mmm", "property": "plasma frequency and Fermi velocity", "method": {"name": "r²SCAN", "program": "The DFT code and BoltzTraP2 26.3.1", "known_error": "In our tests on 28 metals, its plasma frequencies missed the measured ones by 13% in the median and were mostly too high, most of all in the magnets Fe and FeSn, at 1.7 and 2.6 times the measured."}, "notes": ["BoltzTraP2 interpolated the bands from 2352 irreducible k-points. The sums over the Fermi surface are at 300 K, without spin–orbit coupling. The plasma frequency is Drude's, unscreened. All electrons are taken to have one mean free path λ, which isn't calculated. Correlations that make electrons heavier are left out."], "values": {"plasma_frequency_eV": 7.61, "rms_fermi_velocity_1e5_m_per_s": 11.7, "resistivity_times_mean_free_path_1e-16_ohm_m2": 10.4, "lowest_plasma_frequency_eV": 7.44, "highest_plasma_frequency_eV": 7.7, "resistivity_times_mean_free_path_along_best_axis_1e-16_ohm_m2": 10.3, "resistivity_times_mean_free_path_along_worst_axis_1e-16_ohm_m2": 10.7}, "structure": {"cell": {"a": 4.099, "c": 7.988}, "sites": [["Cu", "1a", 0, 0, 0], ["Ag", "1b", 0, 0, 0.5], ["Au", "1c", 0.5, 0.5, 0], ["Au", "1d", 0.5, 0.5, 0.5], ["Au", "4i", 0, 0.5, 0.2412]], "relaxed_in": "r²SCAN", "starting_structure": "a calculated one from the Alexandria database"}, "ground_state": {"method": "r²SCAN", "program": "dft", "energy_above_hull_meV_per_atom": 9, "magnetic_order": "none"}, "notes_on_the_results": {"notes": ["The plasma frequency is 7.70 eV in the ab plane and 7.44 along c, with a root mean square of 7.61. On their own k-mesh, these sums have 0.27 states per eV and atom at the Fermi level.", "The resistivity times λ is 10.3 × 10⁻¹⁶ Ω m² in the ab plane and 10.7 along c, with a harmonic mean of 10.4."]}, "run_times": {"this_property": ["r²SCAN single point with band energies, 2 runs (8 atoms, 384 k-points): 20 s (bands at 65 k-points) and 30 s (bands at 160 k-points) on 4 vCPUs (AMD EPYC).", "r²SCAN single point with band energies, 9 runs (8 atoms, 384 k-points): from 13 s (bands at 354 k-points) to 19 s (bands at 784 k-points) on 16 vCPUs (AMD EPYC), summing to 2.4 min.", "BoltzTraP2, band interpolation and Boltzmann transport, 5 runs (8 atoms, 6 bands): from 13 s (65 irreducible k-points) to 47 s (2,352 irreducible k-points) on 4 vCPUs (AMD EPYC), summing to 1.8 min.", "Together these used 49 vCPU-minutes."]}}